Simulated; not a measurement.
{"formula": "Zn3P2", "space_group": "P4_2/nmc", "property": "sound speeds, the Debye temperature, and rough estimates of the thermal conductivity", "method": {"name": "Christoffel's equation for sound, starting from the crystal as relaxed in BEEF-vdW", "program": "VASP 6.6.1", "run_in": "BEEF-vdW", "by_quantity": ["Debye temperature, longitudinal speed of sound, transverse speed of sound: BEEF-vdW, from the elastic constants"], "in_general": "The elastic constants, from strained cells in the ground state's own method, give the speeds and the Debye temperature. Cahill's model gives the conductivity of a glass, and Slack's formula a rough one for the crystal, with no scattering calculated and the anharmonicity guessed from Poisson's ratio. In our test on 51 measured crystals, with r²SCAN's elastic constants, Slack's was typically off by a factor of 2.6, either way. The ground state's own program gives the stresses. Our own scripts fit the elastic constants to them, and apply the published formulas."}, "structure": {"origin_choice": 2, "cell": {"a": 8.168, "c": 11.525}, "sites": [["Zn", "8g", 0.25, 0.0378, 0.1379], ["Zn", "8g", 0.25, 0.5037, 0.4029], ["Zn", "8g", 0.25, 0.5363, 0.8535], ["P", "4c", 0.75, 0.25, 0.0063], ["P", "4d", 0.25, 0.25, 0.4973], ["P", "8f", 0.0052, 0.9948, 0.25]], "relaxed_in": "BEEF-vdW", "starting_structure": "a measured one from the Crystallography Open Database"}, "values": {"longitudinal_sound_speed_of_a_polycrystal_in_km/s": 4.69, "shear_sound_speed_of_a_polycrystal_in_km/s": 2.68, "Debye_mean_of_the_sound_speeds_in_km/s": 2.96, "highest_sound_speed_in_any_direction_in_km/s": 5.01, "lowest_sound_speed_in_any_direction_in_km/s": 2.4, "acoustic_impedance_of_a_polycrystal_in_MRayl": 20.9, "Debye_temperature_from_the_elastic_constants_in_K": 329, "least_lattice_thermal_conductivity_at_300_K_by_Cahill's_model_in_W/(m_K)": 0.72, "lattice_thermal_conductivity_at_300_K_by_Slack's_formula_in_W/(m_K)": 1.9}, "notes_on_the_results": {"notes": ["Sound, from the elastic constants by VASP's BEEF-vdW: in a polycrystal 4.69 km/s lengthwise and 2.68 in shear, from a bulk modulus of 55.6 GPa, a shear modulus of 32.0 GPa and a density of 4.46 g/cm³. Its acoustic impedance is 20.9 MRayl.", "The three waves' speeds in km/s are 5.01, 2.74 and 2.40 along a; 4.35, 2.74 and 2.74 along c. Over all directions they range from 2.40 to 5.01.", "Debye temperature: 329 K, from a mean speed of 2.96 km/s, which is over the single crystal's directions and weights the slowest waves most.", "Cahill's model gives 0.72 W/(m K) at 300 K for the conductivity that its lattice would have as a glass, which is roughly the least that it could have.", "Slack's formula gives 1.9 W/(m K) at 300 K, for 40 atoms in the primitive cell and a Grüneisen parameter of 1.54, which is only guessed from Poisson's ratio, 0.26. No scattering of phonons was calculated."]}, "run_times": {"this_calculation": ["The learned potential PET-OMat, finite-difference Hessian to precondition DFT's relaxation, 5 runs (40 atoms): 9 to 19 s each on 4 vCPUs (Intel Xeon), summing to 71 s.", "VASP, BEEF-vdW relaxation in a fixed cell for the elastic constants, 5 runs (40 atoms, 245 k-points): from 18 min (2 steps) to 2.9 h (4 steps) on 32 vCPUs, summing to 6.7 h.", "VASP, BEEF-vdW single point for the elastic constants (40 atoms, 245 k-points): 13 min on 32 vCPUs (AMD EPYC).", "Together these used 221 vCPU-hours."]}}